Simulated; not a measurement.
{"formula": "K2BaThO4", "space_group": "P2/m", "property": "band gap", "method": {"name": "HSE06, without phonons or spin–orbit coupling, but for the values that name the coupling", "program": "dft", "known_error": "In our tests on crystals other than halides to which it gave 4 to 6 eV, HSE06 missed 14 measured band gaps by 0.4 eV on average, nearly always too narrow, and 28 edges of absorption by as much, either way."}, "notes": ["The change that spin–orbit coupling makes to the gap is from HSE06 made self-consistent with it."], "values": {"band_gap_eV": 4.45, "gap_type": "direct", "valence_top_at": "Γ", "conduction_bottom_at": "Γ", "least_direct_gap_eV": 4.45, "band_gap_with_spin_orbit_eV": 4.31, "least_direct_gap_with_spin_orbit_eV": 4.31}, "structure": {"cell": {"a": 6.641, "b": 3.757, "c": 6.707, "beta": 110.67}, "sites": [["K", "1a", 0, 0, 0], ["K", "1f", 0, 0.5, 0.5], ["Ba", "1e", 0.5, 0.5, 0], ["Th", "1g", 0.5, 0, 0.5], ["O", "2m", 0.3069, 0, 0.719], ["O", "2n", 0.3031, 0.5, 0.2935]], "relaxed_in": "r²SCAN", "starting_structure": "a calculated one from the Alexandria database"}, "ground_state": {"method": "r²SCAN", "program": "dft", "energy_above_hull_meV_per_atom": 28, "band_gap_eV": 3.57, "band_gap_with_spin_orbit_eV": 3.45, "magnetic_order": "none"}, "run_times": {"this_property": ["HSE06 single point with band energies (8 atoms, 45 k-points, bands at 9 k-points): 11 s on 16 vCPUs (Intel Xeon).", "HSE06 single point (8 atoms, 45 k-points): 7 s on 16 vCPUs (Intel Xeon).", "HSE06+SOC single point (8 atoms, 45 k-points): 59 s on 16 vCPUs (Intel Xeon).", "Together these used 21 vCPU-minutes."]}}